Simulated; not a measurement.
{"formula": "RbLi3S2", "space_group": "C2/m", "property": "orbital make-up of the electronic states", "method": {"name": "r²SCAN, with Löwdin's projections of the states", "program": "our DFT code", "known_error": "In our tests on 61 crystals, our DFT code and VASP agreed within 0.05 eV on a centre and 1 point on a share nine times in ten, but another choice of orbitals often changes a share by 10 to 60% of itself, and typically moves a centre by 0.1 eV, or by 0.3 for an early metal's d and 0.7 for a metal's p."}, "notes": ["Our DFT code projects the states on free atoms' orbitals, made orthogonal by Löwdin's method, and our own script averages over energy, so counts and shares are approximate.", "A shell's centre is the mean energy of the middle 80% of its filled states, over all its element's atoms, and its marks are the means around their 10% and 90% points. Its count includes its share of the bonds, so a formally empty shell has one too.", "Energies are from the valence-band top, and states are counted down to −17 eV. A shell may have gaps between its marks, so its centre is a mean and needn't be a level. Weight in a distant band can pull a mark far out, and the centre too.", "The shares of the highest filled and the lowest empty state are means over any states that are degenerate with them. Those within 0.3 eV can differ, since a flatter band nearby can outweigh that state.", "These states are calculated without spin–orbit coupling, which would split Rb 4p.", "The remaining notes are on the crystal's structure and ground state.", "The gap in r²SCAN is typically 20 to 30% too narrow, by our tests."], "caution": "Some of these results are doubtful; see the notes after them.", "structure": {"cell": {"a": 15.947, "b": 4.149, "c": 8.259, "beta": 114.63}, "sites": [["Rb", "4i", 0.1307, 0, 0.0456], ["Li", "4i", 0.0602, 0, 0.3915], ["Li", "4i", 0.3122, 0, 0.5442], ["Li", "4i", 0.4, 0, 0.3586], ["S", "4i", 0.1956, 0, 0.657], ["S", "4i", 0.4774, 0, 0.7312]], "relaxed_in": "r²SCAN", "starting_structure": "a calculated one, made by putting other elements into a structure from the Materials Project or the Crystallography Open Database and relaxing it with the learned potential PET-OMat"}, "values": {"filled_shells": {"Rb 4p": {"electrons_per_atom": 6.0, "centre_eV": -10.32, "lower_mark_eV": -10.8, "upper_mark_eV": -10.1}, "S 3p": {"electrons_per_atom": 5.4, "centre_eV": -1.13, "lower_mark_eV": -2.0, "upper_mark_eV": -0.3}}, "shares_within_0.3_eV_of_the_valence_band_top_percent": {"S 3p": 97, "the rest": 3}, "shares_within_0.3_eV_of_the_conduction_band_bottom_percent": {"S 3p": 4, "the rest": 96}, "shares_of_the_highest_filled_state_percent": {"S 3p": 98, "the rest": 2}, "shares_of_the_lowest_empty_state_percent": {"S 3p": 1, "the rest": 99}}, "ground_state": {"method": "r²SCAN", "program": "our DFT code", "energy_above_hull_meV_per_atom": 41, "magnetic_order": "none"}, "notes_on_the_results": {"notes": ["The highest energy at which Rb 4p holds most of the states is −9.96 eV, and the next band begins 7.55 eV above that.", "The rest of the states lies in shells that aren't named, such as most elements' outer s, or in no orbital, as between the atoms. At the conduction-band bottom it is so large that the named shells are a poor description. Most metals' empty p shells aren't projected on, so their neighbours' counts and shares take in part of that weight."]}, "run_times": {"this_property": ["Our DFT code, r²SCAN single point with density of states (12 atoms, 196 k-points, 1,568-point k-mesh for the density of states): 18 s on 16 vCPUs (AMD EPYC)."]}}